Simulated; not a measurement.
{"formula": "La6Sn2ON", "space_group": "Fm-3m", "property": "optical response and colour of a metal", "method": {"name": "r²SCAN+rVV10", "program": "dft", "known_error": "In our tests on 21 metals, its reflectance near 633 nm missed the measured one by 4 percentage points in the median, but by 19 to 28 in copper, TiN and AuAl₂, and in an earlier test by 38 in VN."}, "notes": ["The spectrum is that of independent particles, without local fields or spin–orbit coupling. The free electrons' damping isn't calculated, but taken as 0.1 eV. The transitions between bands are smeared by 0.1 eV, and their lifetimes, which would smooth peaks and dips, are left out.", "A reflectance is a flat surface's at normal incidence, and the colour is that of its mirror reflection in daylight. They and ε are means over polarisations. The film is free-standing and has that mean ε, and the sunlight is AM1.5G. The sphere is far smaller than the wavelength, and a value for a range is a mean over photon energy. The dip is the lowest clear local minimum from 390 to 750 nm, and its place is only rough.", "r²SCAN+rVV10 misplaces the f levels of La, so the transitions from or to them are unreliable.", "The lowest plasmon is taken as the first energy at which ε₁ rises through zero with an ε₂ under 2, or under 5 if that zero is sharp. The strongest peak of energy loss can lie far higher."], "structure": {"cell": {"a": 10.123}, "sites": [["La", "24e", 0.2518, 0, 0], ["Sn", "8c", 0.25, 0.25, 0.25], ["O", "4a", 0, 0, 0], ["N", "4b", 0.5, 0.5, 0.5]], "relaxed_in": "r²SCAN+rVV10", "starting_structure": "a calculated one from the Open Quantum Materials Database"}, "values": {"unscreened_plasma_energy_of_free_electrons_eV": 4.3, "lowest_plasmon_eV": 7.15, "interband_onset_eV": null, "reflectance_percent": {"450 nm": 42, "550 nm": 48, "633 nm": 46, "650 nm": 46}, "permittivity_at_633_nm": {"ε1": 1.9, "ε2": 14}, "dip_in_reflectance": {"wavelength_nm": 440, "reflectance_percent": 40}, "interband_ε2": {"0.5 eV": 27, "0.75 eV": 21, "1 eV": 13, "1.25 eV": 20, "1.5 eV": 12, "2 eV": 14, "3 eV": 12, "5 eV": 7.1}, "colour_CIELAB": {"L*": 74, "a*": -2, "b*": 5, "C*": 5}, "sunlight_absorbed_by_an_opaque_piece_percent": 48, "daylight_through_a_10_nm_film_percent": 32, "absorption_of_a_small_sphere_in_water_um2_per_um3": {"400 to 700 nm": 19, "700 to 1350 nm": 9.0}, "mean_interband_ε2_from_800_to_2500_nm": 18}, "ground_state": {"method": "r²SCAN+rVV10", "program": "dft", "energy_above_hull_meV_per_atom": 0, "magnetic_order": "none"}, "notes_on_the_results": {"notes": ["The mean ε₁ first rises through zero at 1.57 eV, but with an ε₂ of 12 that is too damped to count as a plasmon. The lowest zero that is sharp, or has little loss, is the plasmon at 7.15 eV.", "Up to 8 eV, the mean ε₂ of the transitions between bands has local peaks of 20 at 1.2 eV and 8.5 at 5.3 eV. It is already over 1 at 0.3 eV, the lowest energy that is looked at, so no onset is given. A clear window, in which it stays under 1 just above the plasmon, is looked for only where the plasmon lies under 5 eV.", "The absorption of a small sphere of it in water has no strong, clear peak between 0.5 and 5 eV, but rises to 57 μm² per μm³ by 5 eV. The sphere's plasmon needs ε₁ near −3.5 and a small ε₂."]}, "run_times": {"this_property": ["r²SCAN+rVV10 single point with independent-particle optics (10 atoms, 6×6×6 k-mesh, 144 empty bands): 14 min on 4 vCPUs (AMD EPYC)."]}}